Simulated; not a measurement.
{"formula": "Gd2Si2O7", "space_group": "P2_1/c", "property": "vacancy", "of": {"defect": "Si vacancy", "site": ["Si", "4e", 0.2098, 0.5766, 0.3894], "charge": 0}, "method": {"name": "r²SCAN supercell, relaxed in a fixed cell", "program": "dft", "known_error": "In 25 pure metals the vacancy's energy was 0.3 eV from the measured one on average and up to 1.1 eV off, and five vacancies other than O's in compounds with a gap were 0.2 to 1.1 eV too low; no alloy or metallic compound was checked, and of magnetic compounds only two oxides, whose O vacancies were 0.3 and 0.9 eV too high."}, "notes": ["It is in a ferrimagnetic supercell of 88 atoms that repeats every 9.3 Å.", "In the compound the chemical potential of Si is at most its element's, and wherever it is lower, the vacancy costs less by as much.", "Only the neutral defect was calculated, though in a crystal with a gap a charged one may cost less.", "An element's sites are numbered in the order in which the structure lists them.", "The remaining notes are on the crystal's structure and ground state.", "The measured crystal that matches it was made under high pressure, and may be only metastable at normal pressure.", "A real form can lie above another if it is made at high pressure or temperature. DFT can also misrank two forms, as r²SCAN puts rutile above anatase, and hcp Co above bcc.", "The gap in r²SCAN is typically 20 to 30% too narrow, by our tests.", "r²SCAN can choose the wrong magnetic order, or give one to a crystal that really has none."], "caution": "Some of these results are doubtful; see the notes after them.", "values": {"formation_energy_with_its_atom_put_in_its_element_eV": 11.8, "the_same_with_no_atom_moved_eV": 14.91, "element_as": "Si (space group Fd-3m)", "change_of_net_moment_muB": 2.0}, "structure": {"cell": {"a": 6.561, "b": 6.658, "c": 12.551, "beta": 107.79}, "sites": [["Gd", "4e", 0.0284, 0.1084, 0.3624], ["Gd", "4e", 0.3483, 0.1783, 0.1545], ["Si", "4e", 0.2098, 0.5766, 0.3894], ["Si", "4e", 0.3967, 0.674, 0.085], ["O", "4e", 0.0033, 0.7217, 0.3328], ["O", "4e", 0.1619, 0.108, 0.9601], ["O", "4e", 0.2241, 0.0113, 0.5487], ["O", "4e", 0.2901, 0.6685, 0.6505], ["O", "4e", 0.2972, 0.5092, 0.2873], ["O", "4e", 0.3742, 0.0901, 0.341], ["O", "4e", 0.4074, 0.7167, 0.4683]], "relaxed_in": "r²SCAN", "starting_structure": "a measured one from the Crystallography Open Database"}, "ground_state": {"method": "r²SCAN", "program": "dft", "energy_above_hull_meV_per_atom": 12, "magnetic_order": "ferrimagnetic", "kind_of_order_is_decided_in_this_method": false}, "notes_on_the_results": {"notes": ["Of the sites that DFT relaxed, the cheapest is Si1.", "Relaxing moves the nearest atoms: 4 O by between 0.85 Å inwards and 0.31 Å outwards. That counts only the distance from the site, and the whole move is up to 1.57 Å. The distances that shorten by 0.4 Å or more, to under 3.6 Å, are 1 O–O from 2.70 to 1.24 Å, 1 Gd–O from 3.48 to 2.75 Å, 1 Gd–O from 3.57 to 3.11 Å, 1 Gd–O from 4.69 to 3.58 Å, 1 O–Si from 4.17 to 3.34 Å, 1 O–Si from 4.03 to 3.51 Å and 6 more, which may include new bonds. One further O atom moves by 0.7 Å.", "The crystal's gap in r²SCAN is 4.52 eV, and the vacancy leaves 2.0 electrons in it, about 0.4 eV above the valence band, and 1.0 empty states in it, about 1.7 eV above the valence band, and 1.0 empty states in it, about 2.0 eV above the valence band. Further empty levels lie down to about 0.2 eV under the conduction band, and further filled levels lie up to about 0.2 eV above the valence band.", "Many real oxides, nitrides and halides trap a hole on one or two anions beside a cation's vacancy, and a functional without exact exchange tends to spread it. So such a vacancy's empty levels may lie much deeper in the gap, and nothing here shows that it is a shallow acceptor.", "One Gd lies 7.5 Å away, about as far as the supercell reaches, yet its bond to one O, which is 6.0 Å from the defect, goes from 2.55 to 2.67 Å. So the distortion may be that of the defect and its copies together, and a lone one's may differ. A learned potential (PET-OMat) gave DFT its first guesses. It also pushed the atoms around this vacancy to look for other minima, and the lowest that it reached in that way led DFT to a higher form. 20 further starting structures for DFT had a new bond or two between the vacancy's anions, or one anion moved into the empty site. Those gave no clearly lower form. The lowest form with a new pair of O that had no moment was also relaxed with spin started on those atoms. That gave the lowest form. Such a starting structure might lower another site too. Such a search can miss a still lower form. Also relaxed: Si1 from a starting structure with an anion in the empty site, 0.19 eV higher (its largest move is O's 1.57 Å, its shortest new contact is O–O at 1.32 Å and its highest filled level lies about 0.6 eV above the valence band); Si1 from a pushed guess, 0.33 eV higher (its largest move is O's 1.56 Å, its shortest new contact is O–O at 1.28 Å and its highest filled level lies about 0.5 eV above the valence band); Si2 from a pushed guess, 0.73 eV higher (its largest move is O's 1.60 Å, its shortest new contact is O–O at 1.26 Å and its highest filled level lies about 0.4 eV above the valence band); Si1 from a starting structure with an anion in the empty site, 0.85 eV higher; Si2 from a starting structure with an anion in the empty site, 0.97 eV higher; Si1 from a starting structure with bonded anions, 1.20 eV higher; Si1 from a starting structure with bonded anions, 1.21 eV higher; Si2 from a starting structure with bonded anions, 1.21 eV higher; Si2 from a starting structure with bonded anions, 1.28 eV higher; Si1 from a starting structure with bonded anions, 1.35 eV higher; Si1 from a starting structure with bonded anions, 1.42 eV higher; Si2 from a starting structure with bonded anions, 1.43 eV higher; and 7 more. Part of that comparison is only on the relaxation's coarser k-points.", "The remaining notes are on the crystal's structure and ground state.", "The crystal lies 12 meV per atom above another structure of this formula, a measured one (COD 8103805) in space group P-1.", "The magnetic order is undecided, since the lowest states are too close to rank with confidence. Its opposed Gd moments are equal, as in an antiferromagnet, and it counts as ferrimagnetic only because no symmetry relates their sites."]}, "run_times": {"this_property": ["The learned potential PET-OMat, relaxations of a supercell with a vacancy (87 atoms, 2 defect positions): 4.0 min on 16 vCPUs (AMD EPYC).", "r²SCAN relaxation in a fixed cell, 19 runs (87 atoms, 9 k-points, spin-polarised): from 2.0 min (7 steps) to 11 min (18 steps) on 16 vCPUs, summing to 74 min.", "r²SCAN relaxation in a fixed cell, 5 runs (87 atoms, 9 k-points, spin-polarised): from 8 s (9 steps) to 14 s (15 steps) on one H100 GPU, summing to 58 s.", "r²SCAN single point, 3 runs (spin-polarised): from 29 s (44 atoms, 18 k-points) to 5.5 min (87 atoms, 9 k-points) on 4 vCPUs, summing to 7.8 min.", "r²SCAN single point (87 atoms, 9 k-points, spin-polarised): 65 s on 16 vCPUs (AMD EPYC).", "r²SCAN single point, 2 runs (87 atoms, spin-polarised): 6 s (18 k-points) and 7 s (9 k-points) on one H100 GPU.", "r²SCAN relaxation in a fixed cell, 2 runs (9 k-points, spin-polarised): 1.9 min (87 atoms, 9 steps) and 3.0 min (88 atoms, 8 steps) on 16 vCPUs (Intel Xeon).", "r²SCAN single point (87 atoms, 18 k-points, spin-polarised): 8.8 min on 16 vCPUs (Intel Xeon).", "r²SCAN single point (87 atoms, 9 k-points, spin-polarised): 18 min on 4 vCPUs (Intel Xeon).", "Together these used 26 vCPU-hours and 71 s of an H100.", "Its runs, timed or not, include those on the perfect crystal, but not any shared ones behind its element's energy."]}}